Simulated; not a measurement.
{"formula": "YbCoGe2", "space_group": "Cmcm", "property": "plasma frequency and Fermi velocity", "method": {"name": "r²SCAN", "program": "The DFT code and BoltzTraP2 26.3.1", "known_error": "In our tests on 28 metals, its plasma frequencies missed the measured ones by 13% in the median and were mostly too high, most of all in the magnets Fe and FeSn, at 1.7 and 2.6 times the measured."}, "notes": ["BoltzTraP2 interpolated the bands from 246 irreducible k-points. The sums over the Fermi surface are at 300 K, without spin–orbit coupling. The plasma frequency is Drude's, unscreened. All electrons are taken to have one mean free path λ, which isn't calculated. Correlations that make electrons heavier are left out.", "The remaining notes are on the crystal's structure and ground state.", "r²SCAN binds trivalent Yb too weakly, by about 0.6 eV for each Yb atom beyond its usual error, and divalent YbCl₂ by 0.4, in our tests against measurement. It also puts Yb's filled 4f levels too high, which narrows the gap of a compound of divalent Yb or closes it. r²SCAN puts the magnetic metals Cr, Fe and Co too low in energy beside many of their compounds, so one that has been made can seem unstable, most of all where that element is among its competing phases."], "caution": "The crystal's structure or ground state is in some doubt; see the notes after the results.", "values": {"plasma_frequency_eV": 3.99, "rms_fermi_velocity_1e5_m_per_s": 3.54, "resistivity_times_mean_free_path_1e-16_ohm_m2": 11.7, "lowest_plasma_frequency_eV": 3.07, "highest_plasma_frequency_eV": 4.69, "resistivity_times_mean_free_path_along_best_axis_1e-16_ohm_m2": 8.46, "resistivity_times_mean_free_path_along_worst_axis_1e-16_ohm_m2": 18.9}, "structure": {"cell": {"a": 4.166, "b": 16.548, "c": 4.063}, "sites": [["Yb", "4c", 0, 0.1087, 0.25], ["Co", "4c", 0, 0.319, 0.25], ["Ge", "4c", 0, 0.4548, 0.25], ["Ge", "4c", 0, 0.7505, 0.25]], "relaxed_in": "r²SCAN", "starting_structure": "a calculated one from the Materials Project"}, "ground_state": {"method": "r²SCAN", "program": "dft", "energy_above_hull_meV_per_atom": 13, "magnetic_order": "none"}, "notes_on_the_results": {"notes": ["The plasma frequency is 4.69 eV along c, 4.05 along a and 3.07 along b, with a root mean square of 3.99. On their own k-mesh, these sums have 0.85 states per eV and atom at the Fermi level.", "The resistivity times λ is 8.46 × 10⁻¹⁶ Ω m² along c, 11.7 along a and 18.9 along b, with a harmonic mean of 11.7.", "The remaining notes are on the crystal's structure and ground state.", "Learned potentials relaxed some other structures of this formula and put them higher, and DFT didn't calculate them, so one may still be lower.", "Spin–orbit coupling takes the ground state's density of states at the Fermi level from 0.86 to 1.45 per eV per atom. So large a change may come from a sharp peak, and is then unreliable."]}, "run_times": {"this_property": ["r²SCAN single point with band energies (8 atoms, 320 k-points, bands at 102 k-points): 32 s on 4 vCPUs (AMD EPYC).", "r²SCAN single point with band energies, 2 runs (8 atoms, 320 k-points): 16 s (bands at 246 k-points) and 20 s (bands at 320 k-points) on 16 vCPUs (AMD EPYC).", "BoltzTraP2, band interpolation and Boltzmann transport, 2 runs (8 atoms, 19 bands): 11 s (102 irreducible k-points) and 14 s (246 irreducible k-points) on 4 vCPUs (AMD EPYC).", "Together these used 13 vCPU-minutes."]}}